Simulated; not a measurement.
{"formula": "Au3Cd", "space_group": "I4/mmm", "property": "plasma frequency and Fermi velocity", "method": {"name": "r²SCAN", "program": "The DFT code and BoltzTraP2 26.3.1", "known_error": "In our tests on 28 metals, its plasma frequencies missed the measured ones by 13% in the median and were mostly too high, most of all in the magnets Fe and FeSn, at 1.7 and 2.6 times the measured."}, "notes": ["BoltzTraP2 interpolated the bands from 918 irreducible k-points. The sums over the Fermi surface are at 300 K, without spin–orbit coupling. The plasma frequency is Drude's, unscreened. All electrons are taken to have one mean free path λ, which isn't calculated. Correlations that make electrons heavier are left out."], "values": {"plasma_frequency_eV": 7.29, "rms_fermi_velocity_1e5_m_per_s": 12.7, "resistivity_times_mean_free_path_1e-16_ohm_m2": 12.3, "lowest_plasma_frequency_eV": 6.43, "highest_plasma_frequency_eV": 7.69, "resistivity_times_mean_free_path_along_best_axis_1e-16_ohm_m2": 11.2, "resistivity_times_mean_free_path_along_worst_axis_1e-16_ohm_m2": 15.5}, "structure": {"cell": {"a": 4.16, "c": 16.678}, "sites": [["Au", "4c", 0, 0.5, 0], ["Au", "4d", 0, 0.5, 0.25], ["Au", "4e", 0, 0, 0.1226], ["Cd", "4e", 0, 0, 0.373]], "relaxed_in": "r²SCAN", "starting_structure": "a calculated one from the Open Quantum Materials Database"}, "ground_state": {"method": "r²SCAN", "program": "dft", "energy_above_hull_meV_per_atom": 0, "magnetic_order": "none"}, "notes_on_the_results": {"notes": ["The plasma frequency is 7.69 eV in the ab plane and 6.43 along c, with a root mean square of 7.29. On their own k-mesh, these sums have 0.23 states per eV and atom at the Fermi level.", "The resistivity times λ is 11.2 × 10⁻¹⁶ Ω m² in the ab plane and 15.5 along c, with a harmonic mean of 12.3."]}, "run_times": {"this_property": ["r²SCAN single point with band energies, 2 runs (8 atoms, 400 k-points): 18 s (bands at 60 k-points) and 28 s (bands at 157 k-points) on 4 vCPUs (AMD EPYC).", "r²SCAN single point with band energies, 5 runs (8 atoms, 400 k-points): from 14 s (bands at 335 k-points) to 22 s (bands at 918 k-points) on 16 vCPUs (AMD EPYC), summing to 83 s.", "BoltzTraP2, band interpolation and Boltzmann transport, 4 runs (8 atoms, 5 bands): from 11 s (335 irreducible k-points) to 19 s (918 irreducible k-points) on 4 vCPUs (AMD EPYC), summing to 54 s.", "Together these used 29 vCPU-minutes."]}}